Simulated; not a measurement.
{"formula": "Pt3AuO6", "space_group": "Cmmm", "property": "magnetic moments under pressure", "method": {"name": "r²SCAN, from cells of slightly less and more volume with the shape and atoms relaxed, at 0 K", "program": "dft", "known_error": "In our tests of r²SCAN on three strongly magnetic metals, the net moment's fall with pressure was within 12% of the measured one in two of them, but three times too small in YFe₂, and in 29 crystals whose d ln m/d ln V was 1 or more, another meta-GGA found no magnetic order in half, and typically differed by a factor of two in the rest."}, "notes": ["The values leave out spin–orbit coupling.", "The remaining notes are on the crystal's structure and ground state.", "Without a U, r²SCAN can turn an insulating oxide or halide with moments into a metal.", "r²SCAN can give a metal moments that are too large, or that the real one lacks, and can choose the wrong order."], "structure": {"cell": {"a": 7.306, "b": 10.348, "c": 3.124}, "sites": [["Pt", "2a", 0, 0, 0], ["Pt", "4f", 0.25, 0.25, 0.5], ["Au", "2b", 0.5, 0, 0], ["O", "4j", 0, 0.3384, 0.5], ["O", "8p", 0.1988, 0.1314, 0]], "relaxed_in": "r²SCAN", "starting_structure": "a calculated one from the Alexandria database"}, "values": {"log_moment_slope_with_log_volume": 0.24, "hydrostatic_bulk_modulus_GPa": 219}, "ground_state": {"method": "r²SCAN", "program": "dft", "energy_above_hull_meV_per_atom": 102, "magnetic_order": "ferromagnetic"}, "notes_on_the_results": {"notes": ["With 2% less and more volume (steps of 0.02 in ln V), and the shape and atoms relaxed, in the same magnetic order, the pressure changes by +4.59 and −4.18 GPa, which is a bulk modulus of 219 GPa. Each 1% of volume changes a by 0.34%, b by 0.20% and c by 0.46%.", "The integral of the spin density's size, which is 0.10 μB per atom, changes by −0.28% when squeezed and by +0.68% when stretched, so d ln m/d ln V is 0.24. The net moment changes by +0.001 and +0.003 μB per formula unit."]}, "run_times": {"this_property": ["r²SCAN relaxation in a fixed cell, 6 runs (10 atoms, 768 k-points, spin-polarised): from 17 s (2 steps) to 43 s (3 steps) on 16 vCPUs (Intel Xeon), summing to 2.7 min."]}}